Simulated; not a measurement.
{"formula": "Ba3Fe2RuO9", "space_group": "P-3m1", "property": "Mössbauer parameters", "of": {"nucleus": "99Ru"}, "method": {"name": "r²SCAN", "program": "dft", "known_error": "In our tests its isomer shifts missed 11 measured ones by 0.06 mm/s on average, of a range of 1.9."}, "notes": ["The parameters are for atoms at rest. Velocities are for the γ ray of 89.4 keV. They are calculated without the U, on the structure and in the magnetic order that r²SCAN+U gave. The coupling is eQVzz, for the excited level's tabulated quadrupole moment Q of +231 mb (Stone, IAEA, INDC(NDS)-0833, 2021).", "The hyperfine field rests on the calculated magnetic order, leaves out its orbital and dipolar parts, which can be as large, and isn't given as a value. In our tests on two oxides, with parallel spins, it was 0.9 and 2.9 times the measured one.", "The isomer shift is against Ru metal, from the density at the nucleus by a straight line that is fitted to the measured shifts of 11 sites. Four of those are complex ions, which we calculated in salts of our own choice. We haven't compared this nucleus's calculated couplings with measured ones.", "The gradients are those of the magnetic state, whose order, uneven filling of the orbitals or slight distortion can give a site a gradient or an asymmetry that the structure's symmetry forbids.", "The gradient at Ru depends on how its open d shell is filled, which spin–orbit coupling, left out here, can change. In our tests on four salts of Fe with nearly degenerate d orbitals, the splittings were mostly 1.6 to 3 times too large.", "The remaining notes are on the crystal's structure and ground state.", "r²SCAN+U can choose the wrong magnetic order, or give one to a crystal that really has none."], "caution": "The crystal's structure or ground state is in some doubt; see the notes after the results.", "structure": {"cell": {"a": 5.685, "c": 6.991}, "sites": [["Ba", "1a", 0, 0, 0], ["Ba", "2d", "1/3", "2/3", 0.3329], ["Fe", "2d", "1/3", "2/3", 0.8529], ["Ru", "1b", 0, 0, 0.5], ["O", "3e", 0.5, 0, 0], ["O", "6i", 0.1609, 0.8391, 0.6587]], "relaxed_in": "r²SCAN+U (U = 2.5 eV on Fe)", "starting_structure": "a calculated one from the Alexandria database"}, "values": {"sites": {"Ru": {"isomer_shift_mm_per_s": 0.2, "quadrupole_coupling_mm_per_s": -0.15, "Vzz_1e21_V_per_m2": -1.87, "asymmetry": 0, "Vzz_axis": "along c", "contact_hyperfine_field_T": null}}}, "ground_state": {"method": "r²SCAN+U", "program": "dft", "energy_above_hull_meV_per_atom": 7, "magnetic_order": "ferrimagnetic"}, "notes_on_the_results": {"notes": ["At Ru the calculation gives a contact hyperfine field of −35.0 T, counted as positive along the crystal's net spin moment.", "By Löwdin's projections, Ru's d orbitals hold 5.95 electrons, and dxy + dx²−y² − (dxz + dyz)/2 − dz² is −0.04, with z along the axis of Vzz. These counts move charge from anions to cations, so they compare only between sites with like neighbours, and to about 0.03 electron. A positive imbalance makes Vzz more positive, but uneven p orbitals, which aren't counted, often outweigh it.", "The remaining notes are on the crystal's structure and ground state.", "The crystal lies 7 meV per atom above another structure of this formula, one built by analogy with a form of Ba₃Fe₂WO₉, in space group P6_3mc.", "In its magnetic order, a distortion shifts atoms by up to 0.01 Å, which is averaged out in the structure that is given.", "The electrons with a U may settle in several states, and this is the lowest that a search found in this cell.", "The ground state's Fermi level lies about 0.2 eV below a gap of about 0.6 eV, with 1 hole between them for every 15 atoms.", "The crystal comes out as a metal with its U, which suits insulators: a U favours moments, and an order of charges or orbitals that would open a gap can be missed.", "The ground state leaves out spin–orbit coupling, which is strong on Ru, and can change or remove the moments, and with them the order and any gap."]}, "run_times": {"this_property": ["r²SCAN single point (15 atoms, 4×4×4 k-mesh, spin-polarised): 34 s on 4 vCPUs (AMD EPYC).", "r²SCAN single point, 2 runs (15 atoms, 525 k-points, spin-polarised): 41 to 45 s each on 16 vCPUs (AMD EPYC).", "r²SCAN single point with electric field gradients, 2 runs (15 atoms, spin-polarised): 41 s (525 k-points) and 61 s (972 k-points) on 16 vCPUs (AMD EPYC).", "Together these used 52 vCPU-minutes."]}}